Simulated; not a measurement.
{"formula": "Rh9Ir2Cu", "space_group": "P4/mmm", "property": "electric field gradients and quadrupole couplings", "method": {"name": "r²SCAN", "program": "dft", "known_error": "In our tests on 74 crystals, 83 quadrupole couplings of various elements lay typically 10% from the measured ones, and within 25% four times in five, though small ones can be far off."}, "notes": ["Spin–orbit coupling is left out, which can move the gradients at and beside Ir. In our tests it moved some heavy elements' by next to nothing, and Bi's in Bi₂Se₃ by over half."], "caution": "Some of these results are doubtful; see the notes after them.", "structure": {"cell": {"a": 3.798, "c": 11.366}, "sites": [["Rh", "1a", 0, 0, 0], ["Rh", "2e", 0, 0.5, 0.5], ["Rh", "2g", 0, 0, 0.3344], ["Rh", "4i", 0, 0.5, 0.1657], ["Ir", "2h", 0.5, 0.5, 0.3288], ["Cu", "1c", 0.5, 0.5, 0]], "relaxed_in": "r²SCAN", "starting_structure": "a calculated one from the Alexandria database"}, "values": {"sites": null}, "ground_state": {"method": "r²SCAN", "program": "dft", "energy_above_hull_meV_per_atom": 27, "magnetic_order": "none"}, "notes_on_the_results": {"notes": ["The gradients are for atoms at rest. Vzz is the tensor's principal value of largest size, in 10²¹ V/m², and η its asymmetry. C_Q is the size of eQVzz/h, for ¹⁹¹Ir, which has spin 3/2 and Q = +816 mb (Stone, IAEA, INDC(NDS)-0833, 2021). A site's number counts its element's sites in the structure's order. None is given as a value, since a gradient at Ir didn't settle.", "The gradient at Ir didn't settle, since its Vzz of about −1.11 changes by 0.37 on a coarser mesh of k-points.", "Vzz at other sites: Rh1 +1.09, Rh2 −0.63, Rh3 +0.18, Rh4 −0.83, Cu +1.23. Vzz at Rh2 and Rh3 is unsure, since it changes much with the k-points.", "At another element's site that isn't called unsure, a coarser mesh of k-points may change the gradient by up to a quarter, or by 0.04 × 10²¹ V/m² where it is small."]}, "run_times": {"this_property": ["r²SCAN single point with electric field gradients (12 atoms, 1,152 k-points, 800 eV cutoff): 66 s on 16 vCPUs (Intel Xeon).", "r²SCAN single point with electric field gradients (12 atoms, 486 k-points, 800 eV cutoff): 2.4 min on 4 vCPUs (Intel Xeon).", "Together these used 27 vCPU-minutes."]}}